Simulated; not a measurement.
{"formula": "Cs2LaNpSe4", "space_group": "P-3m1", "property": "effective masses", "method": {"name": "r²SCAN+rVV10 without spin–orbit coupling or phonons, as the bare bands' conductivity masses, averaged over each edge's carriers at 300 K", "program": "The DFT code and BoltzTraP2 26.3.1", "known_error": "We have no test on magnets or on f bands, whose masses depend strongly on the functional."}, "notes": ["A carrier's mass is the harmonic mean over directions.", "The distance to the next band is the least at one k-point, among the states within 0.1 eV of the edge.", "A density-of-states mass is that of one band with both spins which would hold as many carriers.", "Spin–orbit coupling splits a degenerate valence top, and can make the holes' density-of-states mass lighter.", "The moments are held in their order, which a real crystal may have lost at 300 K. Another order, even of nearly the same energy, can halve or double a heavy mass.", "Values are capped at 50 mₑ. A heavier mass is only rough, and the interpolation's noise can make it far too light.", "In reality an actinide's 5f bands are much changed by spin–orbit coupling and by correlation, which are left out, so the figures for any edge that is made of them are only a rough guide.", "The remaining notes are on the crystal's structure and ground state.", "A partly filled 5f shell has several states in r²SCAN, and a calculation can end in one that is up to 0.1 eV per atom above the lowest, with another gap and another ranking of the magnetic orders.", "The ground state's moments on neptunium are the spins alone, without the orbital moments that spin–orbit coupling brings. The real moments on neptunium, and their order, may be quite different, or they may vanish.", "r²SCAN puts the filled 5f levels of neptunium too high and the empty ones too low, so the real gap may be much wider than r²SCAN's.", "With spin–orbit coupling a gap in r²SCAN+rVV10 is usually too narrow, so it needn't be nearer the real one than the gap without.", "r²SCAN+rVV10 can choose the wrong magnetic order, or give one to a crystal that really has none."], "caution": "Some of these results are doubtful; see the notes after them.", "values": {"electron_mass_mₑ": 0.47, "electron_masses_by_direction_mₑ": {"in the ab plane": 0.41, "along c": 0.65}, "electron_density_of_states_mass_mₑ": 0.73, "effective_density_of_conduction_states_at_300_K_per_cm3": 1.6e+19, "conduction_bottom_at": "M", "distance_to_the_next_conduction_band_of_its_spin_eV": 0.23, "distance_to_the_conduction_bottom_of_the_other_spin_eV": 0.15, "hole_mass_mₑ": 0.86, "hole_masses_by_direction_mₑ": {"in the ab plane": 0.58, "along c": "over 50"}, "hole_density_of_states_mass_mₑ": 1.3, "effective_density_of_valence_states_at_300_K_per_cm3": 3.5e+19, "valence_top_at": "Γ", "distance_to_the_next_valence_band_of_its_spin_eV": 0.0, "distance_to_the_valence_top_of_the_other_spin_eV": 1.89}, "structure": {"cell": {"a": 4.4, "c": 16.599}, "sites": [["Cs", "2d", "1/3", "2/3", 0.2524], ["La", "1a", 0, 0, 0], ["Np", "1b", 0, 0, 0.5], ["Se", "2d", "1/3", "2/3", 0.5934], ["Se", "2d", "1/3", "2/3", 0.9015]], "relaxed_in": "r²SCAN+rVV10", "starting_structure": "a calculated one from the Open Quantum Materials Database"}, "ground_state": {"method": "r²SCAN+rVV10", "program": "dft", "energy_above_hull_meV_per_atom": 1, "magnetic_order": "ferromagnetic", "kind_of_order_is_decided_in_this_method": false}, "notes_on_the_results": {"notes": ["Holes, whose edge lies at Γ: 0.58 mₑ in the ab plane and over 37000 along c, with a harmonic mean of 0.86. Their density-of-states mass, that of one band with both spins which would hold as many carriers as all their valleys do, is 1.26 mₑ. Two bands of one spin meet at the edge, to within 5 meV. The other spin's edge lies about 1.89 eV lower.", "The gap of these bands, 0.56 eV, is well under HSE06's, 1.32, so their edges may be other states than the real ones, or have other shapes.", "The remaining notes are on the crystal's structure and ground state.", "The magnetic order is undecided, since the lowest states are too close to rank with confidence."]}, "run_times": {"this_property": ["r²SCAN+rVV10 single point with band energies, 7 runs (8 atoms, 288 k-points, spin-polarised): from 17 s (bands at 1 k-point) to 2.0 min (bands at 320 k-points) on 16 vCPUs, summing to 7.8 min.", "BoltzTraP2, band interpolation and Boltzmann transport (8 atoms, 5 bands, 620 irreducible k-points): 15 s on 4 vCPUs (AMD EPYC).", "Together these used 2.1 vCPU-hours."]}}